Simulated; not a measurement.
{"formula": "MgAg6", "space_group": "R-3m", "property": "relaxed structure and formation energy", "method": {"name": "r²SCAN", "program": "dft", "known_error": "On alloys and other crystals with few anions or none in our tests, it missed measured formation enthalpies by 0.05 eV per atom and volumes by 1.5% on average. Its competing phases and elements may have used any of our builds. Put on one zero, their energies agreed within 0.13 meV per atom in nine of ten, but about one magnetic run in fifty ended in another state."}, "notes": ["A learned potential took the relaxation's first steps, and DFT finished it. No distortion of lower symmetry was looked for, except any that an order of spins or orbitals brings, so the crystal may be unstable against one.", "The hull is built from a list of measured and predicted phases of these elements, in the same method. Most of those were relaxed by a learned potential and then loosely by DFT, which in a few left the potential's cell as it was.", "In our tests the cohesive energies of 22 transition metals missed by 0.4 eV per atom on average, and a compound carries its elements' errors in proportion.", "The states at the Fermi level are averaged over about 0.1 eV.", "A label such as Ag1 counts that element's sites, in the structure's order.", "The formation energy is relative to hcp Mg and fcc Ag.", "Our list of phases has no other structure of this formula, so none was compared."], "caution": "Some of these results are doubtful; see the notes after them.", "values": {"formation_energy_eV_per_atom": -0.042, "energy_above_hull_meV_per_atom": 32, "cohesive_energy_eV_per_atom": 2.75, "band_gap_eV": 0.0, "states_at_fermi_level_per_eV_per_atom": 0.29, "unenhanced_sommerfeld_coefficient_mJ_per_K2_per_mol_of_atoms": 0.69, "density_g_per_cm3": 9.11, "volume_Å3_per_atom": 17.48, "magnetic_order": "none", "dimensions_of_bonding": 3, "is_polar": false, "nearest_neighbours_Å": {"Ag–Ag": 2.82, "Mg–Ag": 2.83}, "neighbours": {"Mg": "14 Ag (8 at 2.83 and 6 at 3.27 Å)", "Ag1": "13 Ag (7 at 2.83 and 6 at 3.27 Å) and 1 Mg at 2.83 Å", "Ag2": "11 Ag (1 at 2.82, 4 at 2.83 and 6 at 3.27 Å) and 3 Mg at 2.83 Å", "Ag3": "11 Ag (8 at 2.82 to 2.84 and 3 at 3.27 Å) and 3 Mg at 3.27 Å"}, "lowest_mixture_of_other_formulas": [{"formula": "Mg3Ag13", "space_group": "P4mm", "share_of_atoms": 0.762, "formation_energy_eV_per_atom": -0.098, "structure_is_by_analogy": true}, {"formula": "Ag", "share_of_atoms": 0.238}], "energy_above_that_mixture_meV_per_atom": 32}, "structure": {"cell": {"a": 4.626, "c": 19.807}, "sites": [["Mg", "3a", 0, 0, 0], ["Ag", "6c", 0, 0, 0.1428], ["Ag", "6c", 0, 0, 0.2857], ["Ag", "6c", 0, 0, 0.4283]], "relaxed_in": "r²SCAN", "before_relaxation": {"source": "a calculated one from the Alexandria database", "space_group": "R-3m", "cell": {"a": 4.675, "c": 20.041}, "sites": [["Mg", "3a", 0, 0, 0], ["Ag", "6c", 0, 0, 0.1427], ["Ag", "6c", 0, 0, 0.2863], ["Ag", "6c", 0, 0, 0.4284]]}}, "notes_on_the_results": {"notes": ["In a separate calculation of its elastic constants at 0 K, a strain lowered the structure's energy, so it came out mechanically unstable. These values are for it undistorted.", "The relaxed crystal is itself among the listed phases, one from Alexandria.", "No lower state came from starting with parallel spins."]}, "run_times": {"relaxation_and_ground_state": ["The learned potential PET-MAD, first guess at the structure, which DFT may not use (7 atoms): 16 s on 4 vCPUs (AMD EPYC).", "r²SCAN single point, 5 runs (7 atoms): from 8 s (108 k-points, spin-polarised) to 18 s (864 k-points) on 4 vCPUs (AMD EPYC), summing to 58 s.", "r²SCAN relaxation (7 atoms, 320 k-points, 5 steps): 15 s on 4 vCPUs (AMD EPYC).", "r²SCAN single point with band energies (7 atoms, 392 k-points, bands at 168 k-points): 21 s on 4 vCPUs (AMD EPYC).", "Together these used 7.3 vCPU-minutes."]}}